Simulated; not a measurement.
{"formula": "SrHfBr6", "space_group": "C2/m", "property": "effective masses", "method": {"name": "r²SCAN+rVV10 without spin–orbit coupling or phonons, as the bare bands' conductivity masses, averaged over each edge's carriers at 300 K", "program": "The DFT code and BoltzTraP2 26.3.1", "known_error": "We have no test on bands as narrow as its holes', whose masses depend strongly on the functional, and whose real carriers often hop as small polarons, while in our tests the electrons' masses of 12 semiconductors were 8% off HSE06's."}, "notes": ["A carrier's mass is the harmonic mean over directions.", "The distance to the next band is the least at one k-point, among the states within 0.1 eV of the edge.", "Coordinates of k are in the reciprocal axes of the conventional cell.", "The remaining notes are on the crystal's structure and ground state.", "The gap of a halide in r²SCAN+rVV10 is typically 25 to 35% too narrow, by our tests.", "With spin–orbit coupling a gap in r²SCAN+rVV10 is usually too narrow, so it needn't be nearer the real one than the gap without."], "values": {"electron_mass_mₑ": 1.5, "electron_masses_by_direction_mₑ": {"at 2° from [101]": 0.87, "along b": 1.4, "at 4° from [10−1]": 6.6}, "electron_mass_within_layers_mₑ": 1.5, "electron_density_of_states_mass_mₑ": 2.2, "effective_density_of_conduction_states_at_300_K_per_cm3": 8.3e+19, "conduction_bottom_at": "zone-boundary point k = (0, 1, 0)", "distance_to_the_next_conduction_band_eV": 0.12, "hole_mass_mₑ": 4.0, "hole_masses_by_direction_mₑ": {"at 3° from c": 3.1, "along b": 3.6, "at 3° from the normal to the bc plane": 6.2}, "hole_mass_within_layers_mₑ": 4.2, "hole_density_of_states_mass_mₑ": 8.1, "effective_density_of_valence_states_at_300_K_per_cm3": 5.8e+20, "valence_top_at": "Γ", "distance_to_the_next_valence_band_eV": 0.0}, "structure": {"cell": {"a": 7.134, "b": 11.394, "c": 6.875, "beta": 106.19}, "sites": [["Sr", "2a", 0, 0, 0], ["Hf", "2d", 0, 0.5, 0.5], ["Br", "4i", 0.2482, 0, 0.7086], ["Br", "8j", 0.1999, 0.3357, 0.7345]], "relaxed_in": "r²SCAN+rVV10", "starting_structure": "a calculated one from the Alexandria database"}, "ground_state": {"method": "r²SCAN+rVV10", "program": "dft", "energy_above_hull_meV_per_atom": 37, "magnetic_order": "none"}, "run_times": {"this_property": ["r²SCAN+rVV10 single point with band energies, 5 runs (8 atoms, 32 k-points): from 7 s (bands at 298 k-points) to 21 s (bands at 262 k-points) on 16 vCPUs, summing to 71 s.", "r²SCAN+rVV10 single point with band energies (8 atoms, 32 k-points, bands at 10 k-points): 12 s on 4 vCPUs (Intel Xeon).", "BoltzTraP2, band interpolation and Boltzmann transport (8 atoms, 8 bands, 594 irreducible k-points): 22 s on 4 vCPUs (AMD EPYC).", "Together these used 21 vCPU-minutes."]}}